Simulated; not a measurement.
{"formula": "Ba2LaInTe5", "space_group": "Cmc2_1", "property": "surface energy and band edges", "of": {"face": "(0 1 0)", "termination": "Te, with Te at 1.00 Å beneath it as cut"}, "method": {"name": "r²SCAN+rVV10 on a slab, with HSE06 for the band edges that are marked so", "program": "dft", "known_error": "In our tests on ten faces, ionisation energies were on average 0.4 eV off in HSE06 and 0.8 in r²SCAN, and up to 1.1 and 1.7 too low (MgO), and seven faces' affinities 0.3 and 0.4 eV off on average, and up to 0.9 and 1.2; the surface energy is untested."}, "notes": ["The band edges are the crystal's own, and leave out the face's states in the gap.", "The cut isn't flat, but goes round some atoms.", "The cut breaks 9.1 Ba–Te (3.51 to 3.82 Å) bonds per nm², for the two new faces together.", "The slab is bare and stoichiometric. A learned potential (PET-OMat) chose its cut and starting positions, from which r²SCAN+rVV10 relaxed it, with its middle held. A reconstruction may have been missed.", "The remaining notes are on the crystal's structure and ground state.", "Without spin–orbit coupling, a narrow gap in r²SCAN+rVV10 of a compound of Sb, Te, Hg or Tl can be too wide as well as too narrow.", "With spin–orbit coupling a gap in r²SCAN+rVV10 is usually too narrow, so it needn't be nearer the real one than the gap without."], "values": {"surface_energy_J_per_m2": 0.44, "ionisation_energy_eV": 5.8, "electron_affinity_eV": 4.8, "ionisation_energy_hse06_eV": 5.97, "electron_affinity_hse06_eV": 4.64, "gap_at_face_eV": 0.38, "filled_surface_states_above_valence_top_eV": 0.62, "tensile_surface_stress_averaged_over_directions_N_per_m": 0.2, "outer_atoms_move_out_from_slab_middle_A": {"Te": -0.04}}, "structure": {"cell": {"a": 4.631, "b": 20.497, "c": 14.202}, "sites": [["Ba", "4a", 0, 0.1173, 0], ["Ba", "4a", 0, 0.1267, 0.3629], ["La", "4a", 0, 0.2083, 0.664], ["In", "4a", 0, 0.4439, 0.2479], ["Te", "4a", 0, 0.0449, 0.6323], ["Te", "4a", 0, 0.2929, 0.0118], ["Te", "4a", 0, 0.3129, 0.3241], ["Te", "4a", 0, 0.3604, 0.6796], ["Te", "4a", 0, 0.496, 0.9203]], "relaxed_in": "r²SCAN+rVV10", "starting_structure": "a calculated one from the Alexandria database", "slab": {"atoms": 36, "thickness_A": 20.5, "surface_cell": {"a": 4.63, "b": 14.2, "gamma": 90.0}}}, "ground_state": {"method": "r²SCAN+rVV10", "program": "dft", "energy_above_hull_meV_per_atom": 0, "magnetic_order": "none"}, "notes_on_the_results": {"notes": ["The values leave out spin–orbit coupling, which takes the crystal's gap from 1.00 to 0.79 eV, and can move both band edges.", "Another cut of this face gives 0.5 J/m²."]}, "run_times": {"this_property": ["The learned potential PET-OMat, first guess at the structure, which DFT may not use (18 atoms): 9 s on 4 vCPUs (AMD EPYC).", "The learned potential PET-OMat, screening and relaxations of candidate slabs, 4 runs (at most 128 atoms): from 78 s (1 face) to 9.2 min (15 faces) on 16 vCPUs (AMD EPYC), summing to 14 min.", "r²SCAN+rVV10 relaxation in a fixed cell, 8 runs (cell with vacuum): from 26 s (18 atoms, 10 k-points, 6 steps) to 9.1 min (144 atoms, 4 k-points, 12 steps) on 16 vCPUs, summing to 29 min.", "r²SCAN+rVV10 single point, 4 runs (18 atoms, cell with vacuum): from 35 s (8 k-points) to 1.9 min (14 k-points) on 4 vCPUs, summing to 4.5 min.", "r²SCAN+rVV10 single point, 19 runs: from 18 s (18 atoms, 60 k-points) to 3.9 min (108 atoms, 8 k-points, cell with vacuum) on 16 vCPUs, summing to 28 min.", "r²SCAN+rVV10 single point (108 atoms, 24 k-points, cell with vacuum): 13 min on 32 vCPUs (Intel Xeon).", "r²SCAN+rVV10 single point with band energies, 4 runs (cell with vacuum): from 68 s (36 atoms, 14 k-points, bands at 18 k-points) to 12 min (144 atoms, 4 k-points, bands at 9 k-points) on 16 vCPUs (AMD EPYC), summing to 26 min.", "r²SCAN+rVV10 single point with band energies, 2 runs (18 atoms, bands at 1 k-point): 25 s (24 k-points) and 43 s (40 k-points) on 4 vCPUs (AMD EPYC).", "HSE06 single point with band energies (18 atoms, 24 k-points, bands at 1 k-point): 50 s on 32 vCPUs (Intel Xeon).", "HSE06 single point, 2 runs (18 atoms, 8 k-points, cell with vacuum): 61 to 72 s each on 16 vCPUs (AMD EPYC).", "Together these used 34 vCPU-hours.", "These runs were for 8 cuts of its faces together."]}}